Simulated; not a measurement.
{"reaction": "Si(CF3)(OMe)3 → Si(OMe)3 + CF3", "what": "Loss of CF3 from trimethoxy(trifluoromethyl)silane as a radical, in the gas", "ligands": {"CF3": "trifluoromethyl", "OMe": "methoxo"}, "about": "Each species is calculated as one uncharged molecule in vacuum, in its lowest form found, whatever its form in a real solid, liquid or vapour. Molecules are chosen to fill series, and some have never been made.", "series": ["Loss of CF3 from M(CF3)(OMe)3 as a radical, in the gas", "Loss of X from Si(OMe)3X as a radical, in the gas", "Loss of CF3 from Si(CF3)Z3 as a radical, in the gas"], "method": {"program": "The DFT code, in Gaussian basis sets, with all electrons and scalar relativity (X2C).", "structures": "Shapes, conformers and spins were searched with the learned potential OrbMol-v2. The lowest few of each spin were then relaxed in PBE0-D3(BJ), which also gave the harmonic vibrations. That used x2c-TZVPPall on C and H, and the energies' basis on other atoms.", "energies": "Single points on those structures, each with a search for lower electronic states, in x2c-TZVPPall (quadruple zeta from K on) with added diffuse functions, and with no counterpoise correction. Open shells are unrestricted, and so is a singlet where that lowers it. Each species has the spin that is lowest in ωB97M-V, which is the main method. ωB97M(2) is a double hybrid.", "CCSD(T)": "On restricted Hartree–Fock orbitals, in x2c-TZVPPall, plus MP2's change on going to x2c-QZVPPall with added diffuse functions. Hf to Hg instead have cc-pwCVTZ-PP and cc-pwCVQZ-PP, with core potentials. The valence is correlated, with any shells just under it, and the rest is frozen. It isn't extrapolated to a complete basis.", "thermal_terms": "An ideal gas at 1 bar, of rigid rotors with PBE0-D3(BJ)'s unscaled harmonic vibrations. The entropy of modes under about 100 cm⁻¹ is damped by Grimme's formula. Only one conformer counts, so entropies and free energies of floppy molecules are rough. All the methods share these terms, and the spin–orbit shift.", "charges_and_bond_orders": "Intrinsic charges and spin populations come from the DFT code's own form of intrinsic atomic orbitals, and bond orders are Wiberg–Mayer indices in similar orbitals.", "spin_orbit_coupling": "Only degenerate radicals' first-order lowering is counted, from their PBE0 orbitals, or for a free atom from the DFT code's built-in PBE atom."}, "check_against_measurements": "On 36 measured main-group bond enthalpies (nearly all to H, halogens or alkyls, and none of them to Ga or In), ωB97M-V is off by a mean of 10 kJ/mol (3.1%), and passes the marks that were set beforehand. Its changes between like molecules are 18% off, and 40 of the 40 clear ones have the right sign. The other methods' mean errors are PBE0-D3(BJ) 4.7% on 39, r²SCAN-D4 5.4% on 39, ωB97M(2) 3.3%, CCSD(T) 3.3% on 38. Cases that the two ωB97M functionals were probably fitted to don't count for those.", "check_of_the_search": "Of 139 random reactions that were searched again, with 2.5 times the effort and other random starts, 0 of 263 species and 2 of 32 saddles came out over 4 kJ/mol lower. The largest fall in a barrier was 41 kJ/mol (13%). The reaction enthalpies moved by a mean of 0.1 kJ/mol (0.04%). That leaves out 1 whose repeat hadn't ended.", "products_less_reactants": {"enthalpy_at_298_K_kJ_per_mol": {"ωB97M-V": 404.9, "PBE0-D3(BJ)": 366.9, "r²SCAN-D4": 357.8, "ωB97M(2)": 397.0, "CCSD(T)": 395.6}, "agreement": "The 5 values agree on its sign. They span 47 kJ/mol, or 12% of ωB97M-V's.", "its_parts_kJ_per_mol": {"ωB97M-V electronic energy": 412.9, "spin–orbit shift": 0.0, "PBE0-D3(BJ) zero-point energy": -8.9, "heating to 298 K": 0.9}, "PBE0-D3(BJ)_entropy_at_298_K_J_per_mol_K": 191, "ωB97M-V_Gibbs_energy_at_1_bar_kJ_per_mol": {"298 K": 348, "500 K": 309, "700 K": 270}, "D3(BJ)_dispersion's_part_of_PBE0's_value_kJ_per_mol": 10.6}, "the_broken_bond_in_PBE0-D3(BJ)": {"ligand": "CF3", "distances_Å": {"Si–C": 1.93}, "bond_order": 0.69, "relaxed_force_constant_N_per_m": 256, "ligand's_intrinsic_charge_e": -0.38, "ligand's_Bader_charge_e": -0.78, "electronic_energy_to_part_the_unrelaxed_fragments_kJ_per_mol": 404, "their_relaxation_afterwards_kJ_per_mol": {"the rest": -6, "the ligand": -24}}, "ceilings_on_the_rate": {"method": "A rough ceiling, as no path was searched: the equilibrium constant, times the rate at which the two products would rejoin if every collision of hard spheres 5 Å across did so, and at most kT/h. A barrier to rejoining, a change of spin or the need to line up makes the real rate lower, perhaps by powers of ten. It's the forward rate alone, in the high-pressure limit, so a small molecule at a reactor's pressure can be far slower, and a surface far faster. The rates aren't checked against measurements, and an error of 10 kJ/mol changes one 8-fold at 300 °C. The methods share their entropies, whose error can be tenfold too, and isn't in the spread.", "200 °C": {"log10_of_the_rate_per_s": {"ωB97M-V": -24.9, "PBE0-D3(BJ)": -20.7, "r²SCAN-D4": -19.7, "ωB97M(2)": -24.0, "CCSD(T)": -23.8}, "spread_across_methods_in_powers_of_ten": 5.2, "in_ωB97M-V": {"set_by": "the products' parting", "ΔH_kJ_per_mol": 403, "log10_of_the_prefactor_of_exp(−ΔH/RT)_per_s": 19.6}}, "300 °C": {"log10_of_the_rate_per_s": {"ωB97M-V": -17.1, "PBE0-D3(BJ)": -13.6, "r²SCAN-D4": -12.8, "ωB97M(2)": -16.4, "CCSD(T)": -16.3}, "spread_across_methods_in_powers_of_ten": 4.3, "in_ωB97M-V": {"set_by": "the products' parting", "ΔH_kJ_per_mol": 401, "log10_of_the_prefactor_of_exp(−ΔH/RT)_per_s": 19.5}}, "400 °C": {"log10_of_the_rate_per_s": {"ωB97M-V": -11.7, "PBE0-D3(BJ)": -8.7, "r²SCAN-D4": -8.0, "ωB97M(2)": -11.0, "CCSD(T)": -10.9}, "spread_across_methods_in_powers_of_ten": 3.7, "in_ωB97M-V": {"set_by": "the products' parting", "ΔH_kJ_per_mol": 400, "log10_of_the_prefactor_of_exp(−ΔH/RT)_per_s": 19.4}}}, "species": [{"species": "Si(CF3)(OMe)3", "name": "trimethoxy(trifluoromethyl)silane", "formula": "C4H9F3O3Si", "spin": "singlet", "starts_relaxed": {"by the learned potential": 36, "by DFT, until clearly higher": 3}, "in_PBE0-D3(BJ)": {"bonds_to_the_centre": [{"ligand": "CF3", "count": 1, "distances_Å": {"Si–C": 1.93}, "bond_order": 0.69, "relaxed_force_constant_N_per_m": 256, "ligand's_intrinsic_charge_e": -0.38}, {"ligand": "OMe", "count": 3, "distances_Å": {"Si–O": 1.612}, "bond_order": 0.8, "relaxed_force_constant_N_per_m": 519, "ligand's_intrinsic_charge_e": -0.43}], "angles_degrees": {"C–Si–O": [108], "O–Si–O": [111]}, "centre's_charge_e": {"intrinsic": 1.68, "Bader": 3.19}, "dipole_moment_D": 1.85, "highest_filled_level_eV": -8.45, "orbital_gap_eV": 8.31, "zero_point_energy_kJ_per_mol": 376.8, "entropy_at_298_K_J_per_mol_K": 501, "strongest_harmonic_infrared_bands_[cm⁻¹,km/mol]": [[866, 147], [1104, 214], [1164, 811], [1222, 513], [3043, 158]], "atoms_Å": "Si 0.000 0.000 0.000; F -1.703 -2.067 0.600; C -1.017 -1.087 1.228; F -0.235 -1.696 2.145; F -1.927 -0.368 1.920; C -1.567 -0.221 -2.205; O -1.000 0.530 -1.148; H -0.801 -0.794 -2.732; H -2.330 -0.906 -1.829; H -2.029 0.478 -2.901; C 2.338 -1.378 0.008; O 1.165 -0.916 -0.634; H 2.859 -0.559 0.507; H 2.991 -1.802 -0.754; H 2.101 -2.151 0.741; C -0.057 2.362 1.335; O 0.628 1.234 0.826; H -0.683 2.819 0.565; H -0.681 2.086 2.187; H 0.689 3.086 1.662"}}, {"species": "Si(OMe)3", "name": "trimethoxosilicon", "formula": "C3H9O3Si", "spin": "doublet", "⟨S²⟩_in_ωB97M-V": 0.751, "starts_relaxed": {"by the learned potential": 32, "by DFT, until clearly higher": 2}, "in_PBE0-D3(BJ)": {"bonds_to_the_centre": [{"ligand": "OMe", "count": 3, "distances_Å": {"Si–O": 1.635}, "bond_order": 0.82, "relaxed_force_constant_N_per_m": 456, "ligand's_intrinsic_charge_e": -0.45}], "angles_degrees": {"O–Si–O": [108]}, "centre's_charge_e": {"intrinsic": 1.34, "Bader": 2.45}, "centre's_intrinsic_spin_population": 0.73, "dipole_moment_D": 0.55, "highest_filled_level_eV": -5.62, "orbital_gap_eV": 3.81, "zero_point_energy_kJ_per_mol": 335.6, "entropy_at_298_K_J_per_mol_K": 427, "strongest_harmonic_infrared_bands_[cm⁻¹,km/mol]": [[823, 181], [1141, 726], [1209, 246], [3029, 204], [3098, 80]], "atoms_Å": "Si 0.000 0.000 0.000; C 1.445 -1.307 1.879; O 1.193 -0.985 0.527; H 1.682 -0.411 2.458; H 2.299 -1.983 1.908; H 0.588 -1.808 2.337; C 0.248 -0.805 -2.572; O 0.193 0.224 -1.608; H 0.373 -0.341 -3.551; H 1.093 -1.473 -2.386; H -0.674 -1.394 -2.581; C -0.594 2.602 0.453; O 0.165 1.447 0.743; H -0.453 2.915 -0.584; H -1.661 2.433 0.629; H -0.255 3.400 1.113"}}, {"species": "CF3", "name": "trifluoromethyl radical", "formula": "CF3", "smiles": "F[C](F)F", "spin": "doublet", "⟨S²⟩_in_ωB97M-V": 0.752}], "run_times": ["search over shapes, conformers and spins, with the learned potential OrbMol-v2, 3 runs (4 to 20 atoms): 13 to 137 s each on 4 vCPUs (AMD EPYC).", "PBE0-D3(BJ) relaxations and vibrations, in the DFT code, 2 runs (16 to 20 atoms): 60 to 200 s each on 8 vCPUs (AMD EPYC).", "single points in four functionals, with PBE0's charges and bond orders, in the DFT code, 2 runs (16 to 20 atoms): 38 to 106 s each on 8 vCPUs (AMD EPYC).", "PBE0-D3(BJ) relaxations and vibrations, in the DFT code (4 atoms): 25 s on 4 vCPUs (AMD EPYC).", "single points in four functionals, with PBE0's charges and bond orders, in the DFT code (4 atoms): 10 s on 4 vCPUs (AMD EPYC).", "CCSD(T) in a triple-zeta basis, and MP2 in a quadruple-zeta one, in the DFT code (20 atoms): 604 s on 32 vCPUs (AMD EPYC).", "CCSD(T) in a triple-zeta basis, and MP2 in a quadruple-zeta one, in the DFT code (16 atoms): 532 s on 16 vCPUs (AMD EPYC).", "CCSD(T) in a triple-zeta basis, and MP2 in a quadruple-zeta one, in the DFT code (4 atoms): 17 s on 4 vCPUs (AMD EPYC).", "PBE0-D3(BJ) single points of the two unrelaxed fragments, in the DFT code (16 atoms): 9 s on 8 vCPUs (Intel Xeon)."]}